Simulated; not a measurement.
{"formula": "WIr2Pt4", "space_group": "C2/m", "property": "Mössbauer parameters", "of": {"nucleus": "193Ir"}, "method": {"name": "r²SCAN", "program": "dft", "known_error": "These runs use's own PAW data, which differ from the ground state's."}, "notes": ["Spin–orbit coupling is left out, which can move the gradients at and beside W, Ir and Pt. In our tests it moved some heavy elements' by next to nothing, and Bi's in Bi₂Se₃ by over half."], "values": {"sites": {"Ir": {"isomer_shift_mm_per_s": -0.04, "quadrupole_splitting_mm_per_s": -1.23, "Vzz_1e21_V_per_m2": -7.97, "asymmetry": 0.15, "Vzz_axis": "towards a neighbouring Pt"}}}, "structure": {"cell": {"a": 8.745, "b": 3.895, "c": 6.238, "beta": 99.03}, "sites": [["W", "2a", 0, 0, 0], ["Ir", "4i", 0.2885, 0, 0.8715], ["Pt", "4i", 0.1488, 0, 0.4188], ["Pt", "4i", 0.4355, 0, 0.2826]], "relaxed_in": "r²SCAN", "starting_structure": "a calculated one from the Alexandria database"}, "ground_state": {"method": "r²SCAN", "program": "dft", "energy_above_hull_meV_per_atom": 62, "magnetic_order": "none"}, "notes_on_the_results": {"notes": ["The parameters are for atoms at rest. Velocities are for the γ ray of 73 keV. The splitting has the sign of eQVzz, for the ground level's tabulated quadrupole moment Q of +751 mb (Stone, IAEA, INDC(NDS)-0833, 2021).", "By Löwdin's projections in the DFT code, Ir's d orbitals hold 7.91 electrons, and dxy + dx²−y² − (dxz + dyz)/2 − dz² is −0.04, with z along the axis of Vzz. These counts move charge from anions to cations, so they compare only between sites with like neighbours, and to about 0.03 electron. A positive imbalance makes Vzz more positive, but uneven p orbitals, which aren't counted, often outweigh it.", "The isomer shift is against Ir metal, from the density at the nucleus by a straight line that is fitted to the measured shifts of 7 sites. So few sites make the known error itself unsure, and five of them are complex ions, which we calculated in salts of our own choice."]}, "run_times": {"this_property": ["r²SCAN single point with electric field gradients (7 atoms, 4,032 k-points): 88 s on 16 vCPUs (Intel Xeon).", "r²SCAN single point with electric field gradients on a coarser k-mesh as a check (7 atoms, 1,920 k-points): 2.8 min on 4 vCPUs (Intel Xeon).", "r²SCAN single point (7 atoms, 864 k-points): 12 s on 16 vCPUs (AMD EPYC).", "Together these used 38 vCPU-minutes."]}}